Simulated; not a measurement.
{"formula": "CuAg4Ga4", "space_group": "I4/mmm", "property": "Bader charges", "method": {"name": "r²SCAN, with Bader's analysis of the density", "program": "our DFT code", "known_error": "In our tests on over 100 crystals, our DFT code's and VASP's mean charges of an element differed by 0.01 e in the median, and by about 0.3 e at most, in perchlorates, where our DFT code's match a calculation with all the electrons."}, "notes": ["A Bader charge is not an oxidation state: in a salt it's usually smaller, and in an alloy it also counts how the atoms share the space.", "Our own script averages the atoms' charges, and gives any maximum of the density on a bond between two like atoms of a non-metal or metalloid to those atoms.", "Electrons between the atoms, as in an electride, count as an atom's unless the density has a maximum there."], "structure": {"cell": {"a": 8.601, "c": 3.955}, "sites": [["Cu", "2a", 0, 0, 0], ["Ag", "8h", 0.3363, 0.3363, 0], ["Ga", "8i", 0.3308, 0, 0]], "relaxed_in": "r²SCAN", "starting_structure": "a calculated one from the Alexandria database"}, "values": {"mean_charges_e": {"Cu": 0.1, "Ag": -0.14, "Ga": 0.12}, "mean_basin_volumes_Å3": {"Cu": 13.4, "Ag": 17.3, "Ga": 15.9}}, "ground_state": {"method": "r²SCAN", "program": "our DFT code", "energy_above_hull_meV_per_atom": 107, "magnetic_order": "none"}, "run_times": {"this_property": ["Our DFT code, r²SCAN single point with Bader charges (9 atoms, 648 k-points): 30 s on 4 vCPUs (Intel Xeon)."]}}